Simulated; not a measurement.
{"formula": "Pb2SBr2", "space_group": "Cmcm", "property": "Bader charges", "method": {"name": "r²SCAN+rVV10, with Bader's analysis of the density", "program": "our DFT code", "known_error": "In our tests on over 100 crystals, our DFT code's and VASP's mean charges of an element differed by 0.01 e in the median, and by about 0.3 e at most, in perchlorates, where our DFT code's match a calculation with all the electrons."}, "notes": ["A Bader charge is not an oxidation state: in a salt it's usually smaller, and in an alloy it also counts how the atoms share the space.", "Our own script averages the atoms' charges, and gives any maximum of the density on a bond between two like atoms of a non-metal or metalloid to those atoms.", "The values leave out spin–orbit coupling.", "The remaining notes are on the crystal's structure and ground state.", "Without spin–orbit coupling, the gap in r²SCAN+rVV10 of a compound of Pb, Bi or Po can be far wider than the real one, as it is in PbTe and Bi₂Te₃.", "With spin–orbit coupling a gap in r²SCAN+rVV10 is usually too narrow, so it needn't be nearer the real one than the gap without."], "structure": {"cell": {"a": 4.23, "b": 14.122, "c": 10.349}, "sites": [["Pb", "4a", 0, 0, 0], ["Pb", "4c", 0, 0.2895, 0.25], ["S", "4c", 0, 0.9122, 0.25], ["Br", "8f", 0, 0.3508, 0.5603]], "relaxed_in": "r²SCAN+rVV10", "starting_structure": "a calculated one, made by putting other elements into a structure from the Materials Project or the Crystallography Open Database and relaxing it with the learned potential PET-OMat"}, "values": {"mean_charges_e": {"Pb": 1.14, "S": -1.0, "Br": -0.64}, "mean_basin_volumes_Å3": {"Pb": 25.8, "S": 32.0, "Br": 35.5}}, "ground_state": {"method": "r²SCAN+rVV10", "program": "our DFT code", "energy_above_hull_meV_per_atom": 29, "magnetic_order": "none"}, "run_times": {"this_property": ["Our DFT code, r²SCAN+rVV10 single point with Bader charges (10 atoms, 144 k-points): 20 s on 4 vCPUs (AMD EPYC)."]}}